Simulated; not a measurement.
{"formula": "Ba8CoTi3Si8O32", "space_group": "P4", "property": "band gap and magnetic moments under pressure", "method": {"name": "r²SCAN+U (U = 2.3 eV on Co and 1.4 eV on Ti), from cells of slightly less and more volume with the shape and atoms relaxed, at 0 K", "program": "dft", "known_error": "In our tests of r²SCAN on nine mostly stiff crystals without moments, the gap's dE/d ln V was on average 1.0 eV from the measured one and its dE/dP 7 meV per GPa, though a soft crystal's error per GPa can be many times that, and those tests say nothing of a magnet's slopes."}, "notes": ["The remaining notes are on the crystal's structure and ground state.", "In our tests on oxides, the gap in r²SCAN with a U missed measured ones by 0.5 eV on average, and was about as often too wide as too narrow.", "r²SCAN+U can choose the wrong magnetic order, or give one to a crystal that really has none."], "caution": "Some of these results are doubtful; see the notes after them.", "structure": {"cell": {"a": 12.072, "c": 5.23}, "sites": [["Ba", "4d", 0.0771, 0.2507, 0], ["Ba", "4d", 0.2496, 0.5774, 0.0014], ["Co", "1a", 0, 0, 0.5539], ["Ti", "1b", 0.5, 0.5, 0.5434], ["Ti", "2c", 0, 0.5, 0.5394], ["Si", "4d", 0.1208, 0.7527, 0.52], ["Si", "4d", 0.2503, 0.378, 0.5189], ["O", "1a", 0, 0, 0.2268], ["O", "1b", 0.5, 0.5, 0.2201], ["O", "2c", 0, 0.5, 0.2157], ["O", "4d", 0.0647, 0.8591, 0.6595], ["O", "4d", 0.0644, 0.6433, 0.6469], ["O", "4d", 0.1223, 0.7542, 0.2156], ["O", "4d", 0.1426, 0.4359, 0.6491], ["O", "4d", 0.2509, 0.3769, 0.2145], ["O", "4d", 0.2497, 0.7508, 0.6336], ["O", "4d", 0.3581, 0.4339, 0.6527]], "relaxed_in": "r²SCAN+U (U = 2.3 eV on Co and 1.4 eV on Ti)", "starting_structure": "a calculated one from the Materials Project"}, "values": {"gap_slope_with_pressure_meV_per_GPa": 9.0, "gap_slope_with_log_volume_eV": -0.74, "least_direct_gap_slope_with_log_volume_eV": null, "log_moment_slope_with_log_volume": 0.02, "hydrostatic_bulk_modulus_GPa": 82.5}, "ground_state": {"method": "r²SCAN+U", "program": "dft", "energy_above_hull_meV_per_atom": 20, "band_gap_eV": 1.88, "magnetic_order": "ferromagnetic", "kind_of_order_is_decided_in_this_method": false}, "notes_on_the_results": {"notes": ["With 2% less and more volume (steps of 0.02 in ln V), and the shape and atoms relaxed, in the same magnetic order, the pressure changes by +1.71 and −1.59 GPa, which is a bulk modulus of 82.5 GPa. Each 1% of volume changes a by 0.18% and c by 0.64%.", "The r²SCAN+U gap changes by +14 meV when squeezed and by −15 meV when stretched, so dE/d ln V is −0.74 eV and dE/dP is 9.0 meV per GPa.", "The least direct gap is given no slope, since the cell folds the bands of a smaller one.", "The integral of the spin density's size, which is 0.10 μB per atom, changes by −0.04% when squeezed and by +0.04% when stretched, so d ln m/d ln V is 0.02. The net moment doesn't change.", "A slope of under 1 eV in the volume is within the method's error, so even its sign is unsure.", "The remaining notes are on the crystal's structure and ground state.", "The magnetic order is undecided, since the lowest states are too close to rank with confidence."]}, "run_times": {"this_property": ["r²SCAN+U relaxation in a fixed cell, 5 runs (52 atoms, 63 k-points, spin-polarised): from 66 s (1 step) to 3.3 min (7 steps) on 16 vCPUs (AMD EPYC), summing to 11 min.", "r²SCAN+U single point with band energies, 3 runs (52 atoms, 63 k-points, bands at 15 k-points, spin-polarised): 59 to 65 s each on 16 vCPUs (AMD EPYC), summing to 3.1 min.", "Together these used 3.9 vCPU-hours."]}}